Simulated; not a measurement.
{"formula": "Cs2ZnVS4", "space_group": "Fddd", "property": "effective masses", "method": {"name": "r²SCAN+rVV10 without spin–orbit coupling or phonons, as the bare bands' conductivity masses, averaged over each edge's carriers at 300 K", "program": "The DFT code and BoltzTraP2 26.3.1"}, "notes": ["A carrier's mass is the harmonic mean over directions.", "The distance to the next band is the least at one k-point, among the states within 0.1 eV of the edge.", "The masses are averaged over magnetic domains.", "The moments are held in their order, which a real crystal may have lost at 300 K. Another order, even of nearly the same energy, can halve or double a heavy mass.", "Values are capped at 50 mₑ. A heavier mass is only rough, and the interpolation's noise can make it far too light.", "The remaining notes are on the crystal's structure and ground state.", "Without a U, the gap in r²SCAN+rVV10 of a compound with moments on an open d shell can be several times too narrow.", "r²SCAN+rVV10 can choose the wrong magnetic order, or give one to a crystal that really has none."], "caution": "Some of these results are doubtful; see the notes after them.", "structure": {"origin_choice": 2, "cell": {"a": 5.713, "b": 13.636, "c": 24.334}, "sites": [["Cs", "16g", 0.125, 0.125, 0.3006], ["Zn", "8a", 0.125, 0.125, 0.125], ["V", "8b", 0.125, 0.125, 0.625], ["S", "32h", 0.1093, 0.2824, 0.8241]], "relaxed_in": "r²SCAN+rVV10", "starting_structure": "a calculated one from the Alexandria database"}, "values": {"electron_mass_mₑ": 15, "electron_masses_by_direction_mₑ": {"along b": 11, "along a": 11, "along c": "over 50"}, "electron_density_of_states_mass_mₑ": 8.9, "effective_density_of_conduction_states_at_300_K_per_cm3": 6.6e+20, "distance_to_the_next_conduction_band_of_its_spin_eV": 0.01, "hole_mass_mₑ": 19, "hole_masses_by_direction_mₑ": {"along b": 15, "along a": 16, "along c": 32}, "hole_density_of_states_mass_mₑ": 9.5, "effective_density_of_valence_states_at_300_K_per_cm3": 7.4e+20, "distance_to_the_next_valence_band_of_its_spin_eV": 0.01}, "ground_state": {"method": "r²SCAN+rVV10", "program": "dft", "energy_above_hull_meV_per_atom": 48, "magnetic_order": "antiferromagnetic"}, "notes_on_the_results": {"notes": ["Electrons: 10.7 mₑ along b, 11.2 along a and 81 along c, with a harmonic mean of 15.4. Their density-of-states mass, with all bands and valleys, is 8.85 mₑ. At the edge's own wavevector, the next band of its spin lies 0.04 eV higher. Among the states within 0.1 eV of the edge, that vertical distance falls to about 0.01 eV.", "The gap of these bands, 0.52 eV, is well under HSE06's, 2.16, but HSE06 can overstate the gaps of such compounds, so either may be the nearer.", "The real crystal may be a metal, without these band edges.", "The magnetic cell is twice as large as the crystal's primitive cell. That folds the bands, so the next band can be the same one, brought from another wavevector."], "on_the_method": {"known_error": "We have no test on magnets or on bands as narrow as its electrons' and holes', whose masses depend strongly on the functional, and whose real carriers often hop as small polarons."}}, "run_times": {"this_property": ["r²SCAN+rVV10 single point with band energies, 5 runs (32 atoms, 120 k-points, spin-polarised): from 2.5 min (bands at 37 k-points) to 10 min (bands at 320 k-points) on 16 vCPUs (Intel Xeon), summing to 29 min.", "BoltzTraP2, band interpolation and Boltzmann transport (32 atoms, 8 bands, 125 irreducible k-points): 4 s on 4 vCPUs (AMD EPYC).", "Together these used 7.8 vCPU-hours."]}}